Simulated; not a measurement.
{"film": "amorphous Ga–Zn oxide (Ga:Zn = 5:1)", "defect": "an oxygen vacancy", "method": "Plane-wave PAW DFT in VASP 6.6.1, with the potentials In_d, Ga_d_GW, Zn, O and H, at 450 eV, in a periodic amorphous cell of about 72 metal atoms, made self-consistent at the one k-point (¼, ¼, ¼). Each run begins with a rough one in PBEsol, which in a charged cell gives a BRMIX warning, as it starts from neutral atoms. Every run is a single point at a structure that r²SCAN relaxed in our DFT code, in a cell that a learned potential had quenched. A defect's structure is a minimum from a search about one site. It needn't be the lowest there, nor its charge the stable one. The cell has one defect for about 100 O, and a uniform background cancels any charge. Its O are matched to the perfect film's by the least movement, which also names any vacant site, and a distance from the defect is from the nearest of that site and its H. r²SCAN and LAK are meta-GGAs, and HSE06 is a screened hybrid. A hyperfine coupling, as ESR or ENDOR sees it, is between the cell's one unpaired electron and a nucleus, with the atoms at rest, scalar relativity and no spin–orbit coupling. It has an isotropic (Fermi contact) part and a dipolar one, and its principal values include both. The core's polarisation is included for O, and left out for the metals. The nuclear g-factors are 5.586 for ¹H, −0.758 for ¹⁷O, 1.231 for ¹¹⁵In, 1.344 for ⁶⁹Ga and 0.350 for ⁶⁷Zn, from PySCF's table. An atom's spin is that within its own sphere, so the atoms' spins add up to less than one, and H's small sphere holds only about 37% of a neutral H atom's. The spread is the share of the atoms over which the spin lies, by the participation ratio of their spins' sizes. The pattern's standard deviation is that in field of all the ESR lines together, resolved splittings included, from the couplings of all the cell's In, Ga and H, taken as those isotopes, over all directions, at a g of 2 and in a much greater field. It isn't one line's width, and where one nucleus gives most of it, ESR may see separate lines. In, Ga and Zn count as bonded to O within 2.65, 2.35 and 2.5 Å, and to H within 2.45, 2.2 and 2.25, and H to O within 1.3.", "film's_making": "The film is modelled by 8 cubic, periodic and stoichiometric cells of 174 atoms, with no surface and no hydrogen of their own. A learned potential cooled each from a melt, at 10 K/ps from 1,900 to 700 K, at no pressure. r²SCAN relaxed the cells to zero pressure, though a cube keeps a shear stress of about 1 GPa, and aged them: it put a vacancy (neutral, and +2) or a proton at each O, or a hydride beside each metal atom, relaxed, undid that and relaxed again, and kept any form that was over 0.04 eV lower with no O–O or metal–metal bond. A wider search can still find lower ones. A sputtered or ALD film isn't made so, and its structure may differ.", "known_errors": "Such a form is almost never the stable one, and many sites have none. Of about 2,100, 99% lay over the mean of the two neighbouring charges in HSE06, and a neutral H atom by 1.7 to 3.2 eV. In eight small radicals in r²SCAN, each element's largest principal values were on average within 3% of those of PySCF with all electrons. In another, whose spin lies in a p orbital of O, r²SCAN's isotropic part there was 50% too large, and HSE06's 4%. At a Zn with spin in its d shell, the core's term that is left out can exceed the isotropic coupling. In six defects' cells in r²SCAN, four k-points moved the largest isotropic coupling by at most 3%, though in three the gap closed, so a larger cell, which wasn't tried, might not hold the electron so. LAK's and HSE06's values are at r²SCAN's structure, and would differ at their own. No second code has repeated a film.", "lab_check": "Against the largest principal values at ten nuclei, of interstitial Zn in ZnSe, H in CaF₂, muonium in MgO and the radicals ZnH, GaO and InO, HSE06's median miss was 5%, with eight within 30%, which passes our bars of 15% and three quarters. r²SCAN's was 5%, and LAK's 6%. But the only Ga and In among them, in GaO and InO, were 46 and 68% too small in HSE06, 30 and 44% in r²SCAN, and 10 and 12% in LAK. We found no measured coupling of a vacancy, or in a film.", "series": "Hyperfine couplings: oxygen vacancies in amorphous Ga–Zn oxide (Ga:Zn = 5:1)", "cell": {"name": "cell 5, site 72", "atoms_with_no_defect": "Ga60 Zn12 O102", "side_Å": 12.83, "film's_density_g/cm³": 5.2}, "charge": "+1", "metals_about_the_vacant_site_in_the_perfect_film": "Ga3", "atoms_within_4_Å_of_the_defect_or_described_below,_by_their_numbers_in_this_cell,_xyz_in_Å": "the vacant site: 0.00 0.00 0.00; Ga 39: 1.67 -0.38 0.38; Ga 25: -0.27 -0.14 -1.92; O 76: -0.08 -1.83 -1.27; O 130: -0.75 1.78 -1.76; O 152: 2.17 1.48 0.64; Ga 53: -1.97 2.08 -0.38; O 158: -2.84 0.57 -0.11; O 149: 2.83 -0.91 -0.94; O 116: -0.94 2.88 0.95; O 109: 1.20 0.33 -3.02; O 135: 2.48 -1.15 1.85; O 165: -1.76 -0.26 -3.02; O 142: -2.06 -1.46 2.58; Zn 64: -3.30 -0.26 1.62; Ga 32: 1.74 2.56 2.05; Ga 30: 2.89 0.22 -2.36; O 75: 0.49 1.97 3.19; O 143: -2.38 1.11 2.91; Ga 48: 1.44 -1.73 3.25; Ga 10: -1.27 2.53 2.81; Ga 17: -0.52 -3.29 -2.24; Ga 3: 3.91 1.94 0.12", "electrons": "one more than O²⁻, OH⁻, H⁻ and H₂ need", "spin's_spread": {"r²SCAN": 0.026, "LAK": 0.027, "HSE06": 0.024}, "atom_with_the_most_spin_in_its_sphere": {"r²SCAN": "Ga 39", "LAK": "Ga 39", "HSE06": "Ga 39"}, "nuclei,_which_are_any_H_and_the_atoms_with_the_most_spin_or_contact_density": [{"nucleus": "⁶⁹Ga of atom 39", "neighbours": "O at 1.84, 1.84 and 1.94 Å; nearest metal Ga at 3.01 Å", "from_the_defect_Å": 1.75, "in_the_perfect_film": "O at 1.81, 1.84, 1.84 and 1.87 Å; nearest metal Ga at 2.99 Å", "spin_in_s,_p_and_d": {"r²SCAN": "0.158 0.126 -0.002", "LAK": "0.160 0.122 -0.004", "HSE06": "0.164 0.127 0.001"}, "isotropic_coupling_MHz": {"r²SCAN": 3092, "LAK": 3172, "HSE06": 3165}, "principal_values_MHz": {"r²SCAN": [3016, 3017, 3243], "LAK": [3092, 3094, 3330], "HSE06": [3087, 3087, 3321]}}, {"nucleus": "¹⁷O of atom 76", "neighbours_(and_how_many_O_each_metal_has)": "Ga at 1.81 Å (4 O), Ga at 1.82 Å (4 O)", "from_the_defect_Å": 2.23, "in_the_perfect_film": "Ga at 1.75 Å (4 O), Ga at 1.78 Å (4 O)", "moved_from_there_Å": 0.63, "spin_in_s,_p_and_d": {"r²SCAN": "0.014 0.039 0.000", "LAK": "0.014 0.045 0.000", "HSE06": "0.014 0.036 0.000"}, "isotropic_coupling_MHz": {"r²SCAN": -124, "LAK": -128, "HSE06": -122}, "principal_values_MHz": {"r²SCAN": [-114, -116, -141], "LAK": [-119, -121, -145], "HSE06": [-112, -115, -139]}}, {"nucleus": "¹⁷O of atom 152", "neighbours_(and_how_many_O_each_metal_has)": "Ga at 1.83 Å (4 O), Ga at 1.88 Å (4 O), Ga at 1.94 Å (3 O)", "from_the_defect_Å": 2.7, "in_the_perfect_film": "Ga at 1.84 Å (4 O), Ga at 1.86 Å (4 O), Ga at 1.87 Å (4 O)", "moved_from_there_Å": 0.16, "spin_in_s,_p_and_d": {"r²SCAN": "0.010 0.043 0.000", "LAK": "0.010 0.047 0.000", "HSE06": "0.010 0.041 0.000"}, "isotropic_coupling_MHz": {"r²SCAN": -92, "LAK": -93, "HSE06": -93}, "principal_values_MHz": {"r²SCAN": [-83, -83, -110], "LAK": [-84, -84, -110], "HSE06": [-84, -84, -110]}}, {"nucleus": "⁶⁹Ga of atom 25", "neighbours": "O at 1.82, 1.86, 1.90 and 1.99 Å; nearest metal Ga at 2.93 Å", "from_the_defect_Å": 1.94, "in_the_perfect_film": "O at 1.78, 1.85, 1.90 and 1.90 Å; nearest metal Ga at 2.93 Å", "moved_from_there_Å": 0.47, "spin_in_s,_p_and_d": {"r²SCAN": "0.011 0.013 0.008", "LAK": "0.009 0.010 0.008", "HSE06": "0.011 0.014 0.009"}, "isotropic_coupling_MHz": {"r²SCAN": 206, "LAK": 175, "HSE06": 195}, "principal_values_MHz": {"r²SCAN": [192, 195, 229], "LAK": [161, 163, 199], "HSE06": [182, 185, 219]}}, {"nucleus": "⁶⁹Ga of atom 17", "neighbours": "O at 1.81, 1.87, 1.90 and 1.92 Å; nearest metal Ga at 3.08 Å", "from_the_defect_Å": 4.01, "in_the_perfect_film": "O at 1.75, 1.85, 1.89 and 1.91 Å; nearest metal Ga at 2.94 Å", "moved_from_there_Å": 0.28, "spin_in_s,_p_and_d": {"r²SCAN": "0.013 0.010 0.000", "LAK": "0.013 0.010 0.001", "HSE06": "0.011 0.009 0.001"}, "isotropic_coupling_MHz": {"r²SCAN": 247, "LAK": 245, "HSE06": 220}, "principal_values_MHz": {"r²SCAN": [241, 241, 260], "LAK": [238, 238, 258], "HSE06": [213, 214, 232]}}, {"nucleus": "⁶⁹Ga of atom 3", "neighbours": "O at 1.82, 1.83, 1.87 and 1.88 Å; nearest metal Ga at 2.97 Å", "from_the_defect_Å": 4.37, "in_the_perfect_film": "O at 1.81, 1.83, 1.86 and 1.88 Å; nearest metal Ga at 3.03 Å", "moved_from_there_Å": 0.08, "spin_in_s,_p_and_d": {"r²SCAN": "0.003 0.003 0.001", "LAK": "0.003 0.003 0.001", "HSE06": "0.003 0.003 0.001"}, "isotropic_coupling_MHz": {"r²SCAN": 58.7, "LAK": 53.1, "HSE06": 50.4}, "principal_values_MHz": {"r²SCAN": [55.9, 56.3, 64.0], "LAK": [50.1, 50.4, 59.0], "HSE06": [47.7, 48.0, 55.5]}}], "ESR_pattern's_standard_deviation_mT": {"whole": {"r²SCAN": 124.3, "LAK": 127.4, "HSE06": 127.0}, "without_the_nucleus_that_adds_most": {"r²SCAN": 13.1, "LAK": 12.3, "HSE06": 12.0}}, "run_times": ["r²SCAN single point with spin, and hyperfine couplings, in VASP (173 atoms): 1,269 s on 16 vCPUs (Intel Xeon).", "LAK single point with spin, and hyperfine couplings, in VASP (173 atoms): 2,203 s on 16 vCPUs (Intel Xeon).", "HSE06 single point with spin, and hyperfine couplings, in VASP (173 atoms): 3,621 s on 32 vCPUs (Intel Xeon)."]}